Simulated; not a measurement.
{"series": "Pb through openings in monolayer 1T-HfSe₂", "what_changes": "the opening", "about": "These values are gathered from the members' own records, and the series may have further members that aren't given here. A pair of members is compared in the methods that have both. The methods disagree on it if two put it in opposite orders, each by more than any stated margin, and it's otherwise too close to tell if one is within that margin. Signs are counted likewise. A percentage is null where the mean size is within the margin. Agreement between methods doesn't show that they're right.", "quantities": [{"quantity": "the barrier for one neutral atom to pass through, from where it lands on the upper face (0 where it falls into the opening; a low one can hide a deep trap, as it leaves out the energy to get away), in eV", "methods_and_checks": ["Plane-wave PAW DFT in our DFT code, on a neutral, free-standing sheet. r²SCAN+rVV10 (in TaS₂ and NbS₂, rev-vdW-DF2) relaxed the minima and paths, which the learned potential PET-MAD-S 1.6 proposed, and the other functionals are single points at its structures. The barriers are unchecked, as we found no measured one for a metal's passage through a known opening. Against related measurements, mostly on supported sheets or bulk crystals, r²SCAN+rVV10 missed two of our marks. Taking a top under the free atom's energy plus 0.3 eV as passable, it gave 4 of 5 reported outcomes (3 of them inferred with DFT's help), but not the only one that was blocked, Au at bilayer silica. For K on graphene it gave a binding 46% (0.46 eV) stronger, and a height just over 7% lower, than those on graphite, against marks of 25% and 7%. It met our marks on 6 bond lengths in graphene's holes (1.2% off on average; 4 are EXAFS fits of N-doped carbon powders) and on adatoms' sites and magnetism (5 of 6 right, but not Co's site). The search can miss a lower path or minimum. A second one, with other random starts and twice the effort, moved 5 of 58 random cases' barriers by over 0.1 eV: one down by 0.4 eV (53%), and four up by 8 to 14%. Another learned potential led DFT to a barrier over 0.1 eV lower in 2 of 27 (by 4 to 5%), and to such a deeper minimum in 1 of 28 (by 7% of its binding). Cells about twice as large moved 10 barriers by 0.05 eV on average (1.5% of their mean, but 45% of the smallest), and their binding energies by up to 7%, though the cases that depend most on the k-mesh weren't among them. In 4 cases VASP, on the same structures, differed by up to 0.02 eV in the barrier (at most 8%) and up to 0.13 eV in the binding energy (29% of that one)."], "members": [{"member": "no defect", "note": "In r²SCAN+rVV10 the cell's moment is 2 μB at the upper landing and 0 at the top, so the barrier assumes that the spin changes freely on the way. The finer k-mesh moved r²SCAN+rVV10's binding energy from 2.13 to 1.85 eV, so it probably depends on the cell's size too. On that mesh the guest leaves a band partly filled, which at this coverage costs an energy that a lone atom wouldn't pay. The finer k-mesh moved r²SCAN+rVV10's barrier from 3.56 to 4.09 eV, so it probably depends on the cell's size too. On that mesh the guest leaves a band partly filled, which at this coverage costs an energy that a lone atom wouldn't pay.", "r²SCAN+rVV10": 4.09, "HSE06+rVV10": 4.0, "rev-vdW-DF2": 3.77, "RPBE": 3.84}, {"member": "one Se vacancy in the upper face", "note": "In r²SCAN+rVV10 the cell's moment is 2 μB at the upper landing and 0 at the top, so the barrier assumes that the spin changes freely on the way. The finer k-mesh moved r²SCAN+rVV10's barrier from 3.70 to 3.98 eV, so it probably depends on the cell's size too. On that mesh the guest leaves a band partly filled, which at this coverage costs an energy that a lone atom wouldn't pay.", "r²SCAN+rVV10": 3.98, "HSE06+rVV10": 3.84, "rev-vdW-DF2": 3.6, "RPBE": 3.81}, {"member": "two Se vacancies, one in each face and as close as they can be", "note": "In r²SCAN+rVV10 the opening holds the atom 1.0 eV more tightly than the perfect sheet does, so getting away costs more than passing. The finer k-mesh moved r²SCAN+rVV10's barrier from 0.47 to 0.39 eV, so it probably depends on the cell's size too. On that mesh the guest leaves a band partly filled, which at this coverage costs an energy that a lone atom wouldn't pay. ", "r²SCAN+rVV10": 0.39, "HSE06+rVV10": 0.16, "rev-vdW-DF2": 0.61, "RPBE": 0.92}], "agreement": {"margin": 0.1, "all methods": {"on_each_member's_sign": {"agree": 3, "disagree": 0}, "on_each_pair's_order": {"disagree": 0}}, "HSE06+rVV10 against r²SCAN+rVV10": {"on_each_member's_sign": {"agree": 3, "disagree": 0}, "on_each_pair's_order": {"agree": 3, "disagree": 0}, "mean_difference": -0.153, "mean_absolute_difference_as_percent_of_the_mean_size": 5.4, "mean_absolute_difference_in_changes_between_members_as_percent_of_their_mean_size": 3.8}, "rev-vdW-DF2 against r²SCAN+rVV10": {"on_each_member's_sign": {"agree": 3, "disagree": 0}, "on_each_pair's_order": {"agree": 3, "disagree": 0}, "mean_difference": -0.16, "mean_absolute_difference_as_percent_of_the_mean_size": 10.9, "mean_absolute_difference_in_changes_between_members_as_percent_of_their_mean_size": 16.2}, "RPBE against r²SCAN+rVV10": {"on_each_member's_sign": {"agree": 3, "disagree": 0}, "on_each_pair's_order": {"disagree": 0}, "mean_difference": 0.0367, "mean_absolute_difference_as_percent_of_the_mean_size": 11.2, "mean_absolute_difference_in_changes_between_members_as_percent_of_their_mean_size": 21.1}}}, {"quantity": "the atom's binding energy in the deepest minimum that was found at the opening with the sheet's atoms in their places, from the free atom (positive where it binds), in eV", "methods_and_checks": ["Plane-wave PAW DFT in our DFT code, on a neutral, free-standing sheet. r²SCAN+rVV10 (in TaS₂ and NbS₂, rev-vdW-DF2) relaxed the minima and paths, which the learned potential PET-MAD-S 1.6 proposed, and the other functionals are single points at its structures. The barriers are unchecked, as we found no measured one for a metal's passage through a known opening. Against related measurements, mostly on supported sheets or bulk crystals, r²SCAN+rVV10 missed two of our marks. Taking a top under the free atom's energy plus 0.3 eV as passable, it gave 4 of 5 reported outcomes (3 of them inferred with DFT's help), but not the only one that was blocked, Au at bilayer silica. For K on graphene it gave a binding 46% (0.46 eV) stronger, and a height just over 7% lower, than those on graphite, against marks of 25% and 7%. It met our marks on 6 bond lengths in graphene's holes (1.2% off on average; 4 are EXAFS fits of N-doped carbon powders) and on adatoms' sites and magnetism (5 of 6 right, but not Co's site). The search can miss a lower path or minimum. A second one, with other random starts and twice the effort, moved 5 of 58 random cases' barriers by over 0.1 eV: one down by 0.4 eV (53%), and four up by 8 to 14%. Another learned potential led DFT to a barrier over 0.1 eV lower in 2 of 27 (by 4 to 5%), and to such a deeper minimum in 1 of 28 (by 7% of its binding). Cells about twice as large moved 10 barriers by 0.05 eV on average (1.5% of their mean, but 45% of the smallest), and their binding energies by up to 7%, though the cases that depend most on the k-mesh weren't among them. In 4 cases VASP, on the same structures, differed by up to 0.02 eV in the barrier (at most 8%) and up to 0.13 eV in the binding energy (29% of that one)."], "members": [{"member": "no defect", "note": "The finer k-mesh moved r²SCAN+rVV10's binding energy from 2.13 to 1.85 eV, so it probably depends on the cell's size too. On that mesh the guest leaves a band partly filled, which at this coverage costs an energy that a lone atom wouldn't pay. The finer k-mesh moved r²SCAN+rVV10's barrier from 3.56 to 4.09 eV, so it probably depends on the cell's size too. On that mesh the guest leaves a band partly filled, which at this coverage costs an energy that a lone atom wouldn't pay.", "r²SCAN+rVV10": 1.85, "HSE06+rVV10": 1.9, "rev-vdW-DF2": 2.18, "RPBE": 1.55}, {"member": "one Se vacancy in the upper face", "note": "The finer k-mesh moved r²SCAN+rVV10's barrier from 3.70 to 3.98 eV, so it probably depends on the cell's size too. On that mesh the guest leaves a band partly filled, which at this coverage costs an energy that a lone atom wouldn't pay.", "r²SCAN+rVV10": 2.9, "HSE06+rVV10": 3.07, "rev-vdW-DF2": 2.98, "RPBE": 2.31}, {"member": "two Se vacancies, one in each face and as close as they can be", "note": "The finer k-mesh moved r²SCAN+rVV10's barrier from 0.47 to 0.39 eV, so it probably depends on the cell's size too. On that mesh the guest leaves a band partly filled, which at this coverage costs an energy that a lone atom wouldn't pay. ", "r²SCAN+rVV10": 2.83, "HSE06+rVV10": 2.96, "rev-vdW-DF2": 2.92, "RPBE": 2.21}], "agreement": {"margin": 0.1, "all methods": {"on_each_member's_sign": {"agree": 3, "disagree": 0}, "on_each_pair's_order": {"disagree": 0}}, "HSE06+rVV10 against r²SCAN+rVV10": {"on_each_member's_sign": {"agree": 3, "disagree": 0}, "on_each_pair's_order": {"disagree": 0}, "mean_difference": 0.117, "mean_absolute_difference_as_percent_of_the_mean_size": 4.6, "mean_absolute_difference_in_changes_between_members_as_percent_of_their_mean_size": 11.4}, "rev-vdW-DF2 against r²SCAN+rVV10": {"on_each_member's_sign": {"agree": 3, "disagree": 0}, "on_each_pair's_order": {"disagree": 0}, "mean_difference": 0.167, "mean_absolute_difference_as_percent_of_the_mean_size": 6.6, "mean_absolute_difference_in_changes_between_members_as_percent_of_their_mean_size": 23.8}, "RPBE against r²SCAN+rVV10": {"on_each_member's_sign": {"agree": 3, "disagree": 0}, "on_each_pair's_order": {"disagree": 0}, "mean_difference": -0.503, "mean_absolute_difference_as_percent_of_the_mean_size": 19.9, "mean_absolute_difference_in_changes_between_members_as_percent_of_their_mean_size": 30.5}}}]}